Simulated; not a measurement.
{"formula": "Li2MgBr4", "space_group": "Cmmm", "property": "point defect", "of": {"defect": "interstitial Li"}, "method": {"name": "HSE06 supercell at one k-point, with the atoms held where r²SCAN left them after a search in PBEsol, and corrected for its size", "program": "VASP 6.6.1, with our DFT code for the band gap and the permittivities, and pydefect 0.10.1 for the correction"}, "notes": ["Charges from +1 to −1 were calculated, in a supercell of 56 atoms whose images lie 11.0 Å apart. There, at one mean-value k-point, away from Γ, VASP relaxed seven defect structures with PBEsol, and then, with r²SCAN, the best at each charge that the defect held. A relaxation stops, often at its first step in the second functional, once it is predicted to gain under 4 meV more in the first or 8 meV in the second, and that gain is counted. One that runs out of steps may have up to 50 meV left. The size correction (after Kumagai and Oba) uses a static permittivity of 9.3 to 10.4 by axis.", "Only its likeliest places were calculated, so a lower one may have been missed. Only the nearest neighbours are listed, so longer bonds may be left out.", "The remaining notes are on the crystal's structure and ground state.", "The gap of a halide in r²SCAN is typically 25 to 35% too narrow, by our tests."], "caution": "Some of these results are doubtful; see the notes after them.", "values": {"host_band_gap_eV": 5.8, "stable_charges": [1, 0], "further_charges_may_be_stable": true, "transition_levels": [{"charges": "+1/0", "above_valence_band_eV": null, "below_conduction_band_eV": null}]}, "structure": {"cell": {"a": 7.791, "b": 11.025, "c": 3.864}, "sites": [["Li", "4e", 0.25, 0.25, 0], ["Mg", "2c", 0.5, 0, 0.5], ["Br", "4g", 0.2615, 0, 0], ["Br", "4j", 0, 0.2579, 0.5]], "relaxed_in": "r²SCAN", "starting_structure": "a calculated one from the Materials Project"}, "ground_state": {"method": "r²SCAN", "program": "our DFT code", "energy_above_hull_meV_per_atom": 2, "magnetic_order": "none"}, "notes_on_the_results": {"notes": ["VASP then ran HSE06 on two of the defect's structures and on the perfect cell, with the atoms held. Those are the states that were stable in r²SCAN or might become so, and the hybrid hasn't tested any other charge. The valence-band top is the perfect cell's highest level, moved by r²SCAN's step from its k-point to the true top, and the gap of 5.8 eV is HSE06's by our DFT code.", "As the Fermi level rises through the gap, the defect's charge goes from +1 to 0. (+1/0) isn't settled: at a charge of 0, the study in r²SCAN, with self-interaction taken out, traps its electron, and the hybrid binds it less than that study does, and by under 0.6 eV if at all, on a structure from that study. It isn't known whether the defect can turn negative.", "Counting from the valence-band top, the study from r²SCAN's energies, in the same gap, has (+1/0) at 5.17 eV. That study's energy at a charge of 0 isn't plain r²SCAN's, whose self-interaction tends to spread a carrier. The trapped electron's energy is taken from its orbital, as calculated in the same structure without that carrier. Not all of that study's levels are settled.", "At a charge of +1, it has 6 Br at 2.75 to 2.79 Å.", "With self-interaction taken out, the study in r²SCAN traps an electron 0.63 eV from the conduction-band bottom, at a charge of 0. Methods can differ by half an eV or more on such a carrier, even on one structure.", "These further numbers aren't settled. A state at a charge of 0 isn't counted, since a carrier is bound less than in r²SCAN with its self-interaction taken out. If it is counted, then by HSE06's own states, at +1 and 0, (+1/0) lies 0.04 eV below the conduction-band bottom.", "No starting structure put a second electron into the first one's distortion, so a state with two may lie lower than any here, which would deepen its level or add one.", "HSE06 often makes so wide a gap too narrow, by a few tenths of an eV or, in the widest, by over 2 eV, so levels may lie further from one edge or both than is given, and one just inside the true gap may be missed.", "The remaining notes are on the crystal's structure and ground state.", "Learned potentials relaxed some other structures of this formula and put them higher, and DFT didn't calculate them, so one may still be lower."], "on_the_method": {"known_error": "This sort of defect wasn't checked systematically, but donors' levels deeper than 0.1 eV were 0.3 eV from measured ones on average, and anion vacancies' 0.5 eV."}}, "run_times": {"this_property": ["Our DFT code, r²SCAN single point (7 atoms, 54 k-points): 5 s on 4 vCPUs (Intel Xeon).", "Our DFT code, HSE06 single point with band energies (7 atoms, 45 k-points, bands at 1 k-point): 10 s on 16 vCPUs (Intel Xeon).", "Our DFT code, r²SCAN single point with band energies (7 atoms, 128 k-points, bands at 4 k-points): 6 s on 4 vCPUs (Intel Xeon).", "Our DFT code, r²SCAN DFPT Γ-point phonons, permittivity and Born charges with their ground state (7 atoms, 54 k-points, further k-points of its own for the field's response): 15 s on 16 vCPUs (AMD EPYC).", "pydefect, finite-size charge corrections, 14 runs: 2 to 4 s each on 4 vCPUs, summing to 35 s.", "Its runs, timed or not, include those on the perfect crystal, and the semilocal search for the defect's structures."]}}